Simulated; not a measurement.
{"what": "The passage of one Hf atom through graphene with a six-atom hole (one ring) whose 6 rim atoms are replaced by O.", "series": ["Metals through graphene with a six-atom hole (one ring) whose 6 rim atoms are replaced by O (the metal changes)", "Hf through openings in graphene (the opening changes)"], "method": "Plane-wave PAW DFT in our DFT code, with a smooth cutoff about 540 eV, Gaussian smearing of 0.05 eV, a dipole correction and a search for lower electronic states at each minimum and top. Structures, and every value that names no other method, are from r²SCAN+rVV10 on a shifted 2×2 k-mesh, at its own lattice constant. The values of HSE06+rVV10, rev-vdW-DF2, RPBE are single points at those structures, and not their own minima or saddles. HSE06's rVV10 has our DFT code's own fitted damping. RPBE has no dispersion. Each value under energies includes the change that r²SCAN+rVV10 gave on a shifted 4×4 k-mesh. The periodic cell is neutral, with one guest, and the sheet free-standing, with no substrate, metal film or field. Energies are static, with no zero-point or thermal terms, and with collinear spin and no spin–orbit coupling.", "search": "The learned potential PET-MAD-S 1.6 proposed the structures: it dropped the atom on up to ten spots of each face (or of one, where they're alike) and put it at 16 random places in the sheet, all within 3.4 Å of the defect's middle, and relaxed 8 ways through, of which 1 had its minima relaxed in DFT. The minima and tops given here were then relaxed in r²SCAN+rVV10, with every atom free and the cell fixed, the tops by a climbing elastic band. The atom was also dropped into the widest channel, and straight over the potential's best landing, in r²SCAN+rVV10 itself. The path is the lowest over all those hops, which may be joined through copies by symmetry. Hops that looked far lower than the highest weren't climbed. No path was tried on which the atom stays behind in place of one of the sheet's, so a lower route may exist.", "lab_check": "The barriers are unchecked, as we found no measured one for a metal's passage through a known opening. Against related measurements, mostly on supported sheets or bulk crystals, r²SCAN+rVV10 missed two of our marks. Taking a top under the free atom's energy plus 0.3 eV as passable, it gave 4 of 5 reported outcomes (3 of them inferred with DFT's help), but not the only one that was blocked, Au at bilayer silica. For K on graphene it gave a binding 46% (0.46 eV) stronger, and a height just over 7% lower, than those on graphite, against marks of 25% and 7%. It met our marks on 6 bond lengths in graphene's holes (1.2% off on average; 4 are EXAFS fits of N-doped carbon powders) and on adatoms' sites and magnetism (5 of 6 right, but not Co's site).", "known_errors": "The search can miss a lower path or minimum. A second one, with other random starts and twice the effort, moved 5 of 58 random cases' barriers by over 0.1 eV: one down by 0.4 eV (53%), and four up by 8 to 14%. Another learned potential led DFT to a barrier over 0.1 eV lower in 2 of 27 (by 4 to 5%), and to such a deeper minimum in 1 of 28 (by 7% of its binding). Cells about twice as large moved 10 barriers by 0.05 eV on average (1.5% of their mean, but 45% of the smallest), and their binding energies by up to 7%, though the cases that depend most on the k-mesh weren't among them. In 4 cases VASP, on the same structures, differed by up to 0.02 eV in the barrier (at most 8%) and up to 0.13 eV in the binding energy (29% of that one).", "definitions": "A minimum counts if the guest has pulled none of the sheet's atoms from its place and lies within 4.2 Å of the defect's axis, or else only where no other was found. A landing is the lowest such one that an atom dropped from that side relaxed into, which can lie within the sheet, or at which the proposed paths stopped at over 0.5 Å from the middle on that side, if the way from there has the same top. A barrier is the path's top over that landing, so it leaves out the energy to get away again afterwards. The binding energy is the free atom's and the empty sheet's, less that of the deepest minimum that counts, which needn't lie on the path. A height is over the sheet's middle plane, as that lies about the atom. The solid metal is hcp Hf.", "empty_sheet": {"cell": "C60O6", "unstrained_lattice_constant_A": 2.455, "faces_are_alike": true, "widest_straight_channel_radius_to_the_nuclei_A": 2.83, "buckling_A": 0.0, "cell_moment_muB": {"r²SCAN+rVV10": 0.0, "HSE06+rVV10": 0.0, "rev-vdW-DF2": 0.0, "RPBE": 0.0}, "work_function_of_the_upper_face_eV": 4.06, "about": "This is the lowest form that was found from starts near the plain cut. One whose atoms have hopped to other sites could be lower.", "largest_move_as_the_opening_relaxed_A": 0.04}, "free_atom_moment_muB": {"r²SCAN+rVV10": 2.0, "HSE06+rVV10": 2.0, "rev-vdW-DF2": 2.0, "RPBE": 2.0}, "outcome": "From above the atom relaxes as far as it does from below, so no barrier was found on the way in. What holds it back is the depth of its minimum. Another drop stopped further out, at a height of 2.0 Å and 0.3 eV higher in r²SCAN+rVV10, and the hop in from there wasn't climbed. In r²SCAN+rVV10 the opening holds the atom 3.9 eV more tightly than the perfect sheet does, so getting away costs more than passing.", "energies": {"barrier_from_above_eV": {"r²SCAN+rVV10": 0.0}, "binding_energy_eV": {"r²SCAN+rVV10": 5.56, "HSE06+rVV10": 5.28, "rev-vdW-DF2": 5.19, "RPBE": 4.51}, "deepest_minimum_over_the_solid_metal_eV": {"r²SCAN+rVV10": 1.13}, "deepest_minimum_over_an_adatom_on_the_perfect_sheet_eV": {"r²SCAN+rVV10": -3.92, "HSE06+rVV10": -3.66, "rev-vdW-DF2": -3.57, "RPBE": -3.63}}, "agreement": {"binding_energy": "The 4 functionals span 1.05 eV (19% of r²SCAN+rVV10's value), and agree on the sign."}, "landing_from_above": {"height_A": -0.01, "nearest_neighbours_A": {"O": [2.45, 2.45]}, "guest_hirshfeld_moment_muB": 2.58, "guest_bader_charge_e": 1.02, "largest_move_of_a_sheet_atom_A": 0.04, "cell_moment_muB": {"r²SCAN+rVV10": 2.13, "HSE06+rVV10": 2.01, "rev-vdW-DF2": 0.87, "RPBE": 2.24}, "about_the_moments": "On the finer k-mesh r²SCAN+rVV10 gives the cell 2.85 μB, so these moments, and the splitting of any levels, come partly from the coarser one.", "work_function_of_the_upper_face_eV": 3.28}, "deepest_minimum": {"height_A": -0.42, "nearest_neighbours_A": {"O": [1.97, 1.97], "C": [2.08, 2.08]}, "guest_hirshfeld_moment_muB": 0.0, "guest_bader_charge_e": 2.26, "sheet_bonds_opened": ["C–O from 1.39 to 2.58 Å", "C–O from 1.39 to 2.58 Å"], "largest_move_of_a_sheet_atom_A": 1.04, "cell_moment_muB": {"r²SCAN+rVV10": 0.0, "HSE06+rVV10": 0.0, "rev-vdW-DF2": 0.0, "RPBE": 0.0}, "work_function_of_the_upper_face_eV": 4.23}, "lower_minimum_with_an_atom_of_the_sheet_out_of_its_place": {"under_the_deepest_that_counts_eV": 1.31, "height_A": 0.88, "from_the_axis_A": 1.77, "nearest_neighbours_A": {"O": [1.75, 2.54, 2.54], "C": [2.19, 2.19]}, "sheet_bonds_opened": ["C–O from 1.39 to 3.04 Å", "C–O from 1.39 to 3.04 Å"]}, "structures": {"about": "Cartesian positions in Å, from r²SCAN+rVV10, of the guest and of 24 of the sheet's atoms about its way.", "cell": [[14.728, 0.0, 0.0], [-7.364, 12.755, 0.0], [0.0, 0.0, 14.0]], "empty": ["C -1.21 3.51 0.00", "O 0.00 2.83 0.00", "C -1.23 4.93 0.00", "C 2.43 -2.80 0.00", "O 2.45 -1.41 0.00", "O 2.45 1.41 0.00", "C 3.64 0.70 0.00", "C 1.21 3.51 0.00", "C 2.43 2.80 0.00", "C 1.23 4.93 0.00", "C 3.64 -0.70 0.00", "C 3.66 3.53 0.00", "C -4.89 -1.40 0.00", "C -4.89 1.40 0.00", "C -3.64 0.70 0.00", "C -2.43 -2.80 0.00", "C -1.21 -3.51 0.00", "C -3.64 -0.70 0.00", "O -2.45 -1.41 0.00", "O -2.45 1.41 0.00", "C -3.66 3.53 0.00", "C -2.43 2.80 0.00", "O 0.00 -2.83 0.00", "C 1.21 -3.51 0.00"], "landing_from_above": ["Hf -0.20 0.35 -0.01", "C -1.23 3.52 -0.01", "O -0.01 2.79 -0.01", "C -1.22 4.94 0.00", "C 2.43 -2.81 0.00", "O 2.43 -1.40 0.00", "O 2.41 1.40 -0.01", "C 3.64 0.69 0.00", "C 1.23 3.51 0.00", "C 2.43 2.81 0.00", "C 1.22 4.93 0.00", "C 3.64 -0.70 0.00", "C 3.66 3.53 0.00", "C -4.88 -1.41 0.00", "C -4.88 1.41 0.00", "C -3.65 0.69 0.00", "C -2.42 -2.81 0.00", "C -1.21 -3.51 0.00", "C -3.65 -0.70 0.00", "O -2.42 -1.39 0.00", "O -2.41 1.40 -0.01", "C -3.67 3.53 0.00", "C -2.43 2.82 0.00", "O 0.00 -2.81 0.00", "C 1.22 -3.51 0.00"], "deepest_minimum": ["Hf -2.00 0.00 -0.48", "C -1.18 3.59 0.14", "O 0.02 2.88 0.16", "C -1.20 4.99 0.06", "C 2.43 -2.83 0.08", "O 2.41 -1.43 0.08", "O 2.41 1.43 0.08", "C 3.61 0.70 0.04", "C 1.23 3.55 0.10", "C 2.43 2.83 0.08", "C 1.25 4.97 0.07", "C 3.61 -0.71 0.03", "C 3.66 3.54 0.06", "C -4.98 -1.43 -0.52", "C -4.98 1.43 -0.51", "C -3.89 0.69 -1.01", "C -2.35 -2.84 0.28", "C -1.18 -3.59 0.16", "C -3.88 -0.69 -1.01", "O -2.16 -1.57 0.69", "O -2.16 1.57 0.70", "C -3.63 3.49 0.06", "C -2.35 2.84 0.28", "O 0.02 -2.88 0.19", "C 1.23 -3.55 0.12"]}, "run_times": ["relaxation with r²SCAN+rVV10 in our DFT code (2 atoms): 4 s on 8 vCPUs (AMD EPYC).", "starting structures, relaxed by the learned potential PET-MAD-S 1.6 (66 atoms): 47 s on 4 vCPUs (AMD EPYC).", "r²SCAN+rVV10 relaxations in our DFT code, with searches for lower electronic states, 10 runs (66 to 67 atoms): 65 to 1,124 s each on 16 vCPUs (AMD EPYC, Intel Xeon).", "a search for resting places and paths, by the learned potential PET-MAD-S 1.6 (67 atoms): 368 s on 8 vCPUs (AMD EPYC).", "single points in our DFT code, with searches for lower electronic states, by r²SCAN+rVV10, rev-vdW-DF2, RPBE, 4 runs (1 to 67 atoms): 83 to 607 s each on 16 vCPUs (AMD EPYC).", "HSE06+rVV10 single point in our DFT code, started from r²SCAN+rVV10's, with searches for lower electronic states, 4 runs (1 to 67 atoms): 14 to 32 s each on one H200.", "r²SCAN+rVV10 relaxation of the solid metal in our DFT code (2 atoms): 25 s on 8 vCPUs (AMD EPYC)."]}